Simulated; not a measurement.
{"formula": "Sr2ZrWO6", "space_group": "P-1", "property": "refractive index and optical absorption", "method": {"name": "r²SCAN+U by independent particles, moved to HSE06's gap, without excitons, local fields, phonons or spin–orbit coupling", "program": "dft", "known_error": "We have no test on magnets, and in our tests on 54 other crystals with direct gaps over 1.2 eV, it missed the refractive index measured below the gap by 3% on average."}, "notes": ["In a magnet one shift for all transitions is crude, and those within an ion's own shell, which colour many such crystals, are missing. If p, d or f levels of W form a band edge, spin–orbit coupling mixes them, which can brighten a weak or forbidden transition, though not one that parity forbids.", "Spin–orbit coupling, which is left out, may change the gap and this spectrum.", "The onsets share the error of HSE06's gap. In our one test on a magnet of a 4d or 5d metal HSE06's gap was about 2 eV wider than the measured one, and in 44 magnetic insulators of 3d metals it missed by 0.7 eV on average.", "The remaining notes are on the crystal's structure and ground state.", "The gap in r²SCAN+U may be too narrow, but a U on Mo or W can also open a gap in a crystal that is really a metal.", "The magnetic orders were compared without spin–orbit coupling, which is strong on W, and can change which is lowest.", "r²SCAN+U can choose the wrong magnetic order, or give one to a crystal that really has none."], "caution": "Some of these results are doubtful; see the notes after them.", "values": {"refractive_index_at_long_wavelengths": 2.25, "electronic_permittivity": 5.07, "refractive_index_at_589_nm": 2.44, "refractive_index_at_589_nm_by_polarisation": {"at 11° from b": 2.39, "at 10° from a": 2.4, "nearly perpendicular to the ab plane": 2.53}, "birefringence_at_long_wavelengths": 0.045, "birefringence_at_589_nm": 0.136, "abbe_number": null, "onset_of_direct_absorption_at_1_per_μm_eV": 2.6, "onset_above_band_gap_eV": 1.9, "onset_of_direct_absorption_at_10_per_μm_eV": 2.67, "direct_absorption_at_589_nm_per_μm": 0.31, "efficiency_of_an_ideal_solar_cell_0.5_μm_thick_by_direct_absorption_percent": 4.8}, "structure": {"cell": {"a": 5.68, "b": 5.681, "c": 5.748, "alpha": 119.2, "beta": 119.33, "gamma": 89.87}, "sites": [["Sr", "2i", 0.246, 0.7433, 0.4983], ["Zr", "1a", 0, 0, 0], ["W", "1e", 0.5, 0.5, 0], ["O", "2i", 0.2035, 0.304, 0.9978], ["O", "2i", 0.2258, 0.2708, 0.4983], ["O", "2i", 0.3234, 0.8132, 0.0381]], "relaxed_in": "r²SCAN+U (U = 3 eV on W)", "starting_structure": "a calculated one from the Alexandria database"}, "ground_state": {"method": "r²SCAN+U", "program": "dft", "energy_above_hull_meV_per_atom": 48, "magnetic_order": "antiferromagnetic"}, "notes_on_the_results": {"notes": ["Every transition is moved down by 0.28 eV, which makes the least direct gap 0.93 eV, as in HSE06. The band gap in HSE06 is 0.70 eV, and without phonons nothing is absorbed between the two.", "The transition across r²SCAN+U's least direct gap is forbidden or nearly so: its Kane energy 2|p|²/m is under 0.01 eV. The first transition at that point whose mean Kane energy is 1 eV or more lies 1.70 eV higher.", "Direct absorption that is under 1 per μm, but can still matter in a thick piece, begins at the least direct gap of 0.93 eV.", "The polarisations' onsets lie close together: their spread, from where one reaches 1 per μm to where all do, is 0.04 eV.", "Up to 8 eV, the mean ε₂, smoothed by 0.1 eV, has peaks of 5.5 at 2.9 eV and 5.5 at 6.4 eV.", "Light of 589 nm lies above the direct gap, so the index there is the real part of a complex one, which we haven't tested and which can change fast with the wavelength. The mean index rises by 0.4236 from 656 to 486 nm, for an Abbe number of 3.4, which doesn't count, since the crystal absorbs at or near those wavelengths.", "Sunlight (AM1.5G) offers 60.8 mA/cm² above the band gap of 0.70 eV, of which a film 500 nm thick on a mirror, with no reflection at its front, absorbs 13.6 by direct transitions. With only the radiative loss of a perfect absorber with that gap, a film's efficiency would be 4.8%.", "HSE06 can hold up moments and open a false gap in a compound of a 4d or 5d metal that is really a metal, as many ruthenates and molybdates are.", "The remaining notes are on the crystal's structure and ground state.", "The lowest calculated mixture of competing phases rests on the fitted energy of W, with which that metal's compounds are usually off by 0.1 eV for each of its atoms, and seldom by over 0.3. Alloys and other metal-rich compounds of W are left out in r²SCAN+U, and one of them might lower the mixture."]}, "run_times": {"this_property": ["HSE06 single point with band energies, 2 runs (20 atoms, 24 k-points, bands at 5 k-points, spin-polarised): 41 to 49 s each on 16 vCPUs (AMD EPYC).", "PBEsol+U single point, 2 runs (20 atoms, 8 k-points, spin-polarised): 7 to 10 s each on 4 vCPUs (AMD EPYC).", "PBEsol+U search for the lowest filling of the orbitals (20 atoms, 8 k-points, spin-polarised, light settings): 40 s on 4 vCPUs (AMD EPYC).", "r²SCAN+U single point with independent-particle optics (20 atoms, 150 k-points, 75-point k-mesh for the optics, 181 bands, k·p interpolation between the k-points, spin-polarised): 91 s on 16 vCPUs (AMD EPYC).", "r²SCAN+U single point with independent-particle optics (20 atoms, 150 k-points, 1 k-point for the optics, 66 empty bands, spin-polarised): 81 s on 16 vCPUs (AMD EPYC).", "Together these used 74 vCPU-minutes."]}}